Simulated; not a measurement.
{"formula": "ZrPd3", "space_group": "P6_3/mmc", "property": "relaxed structure and ground state", "method": {"name": "LAK", "program": "VASP 6.6.1", "in_general": "The crystal is relaxed with density functional theory in VASP, a plane-wave PAW code, using LAK, a meta-GGA functional, with spin. DFT starts from a learned potential's guess (PET-MAD or PET-OMat) where that lies near the starting structure, and from the starting structure too where the guess goes far. A few collinear magnetic orders are tried wherever a moment survives, and the relaxation keeps the starting symmetry unless such an order lowers it. All this is at 0 K, for perfectly ordered crystals, without zero-point energy, spin–orbit coupling, a Hubbard U or long-range dispersion forces. VASP gives the energies, forces and stresses, and our own optimiser moves the atoms and the cell, with the stress corrected for the finite cutoff."}, "values": {"volume_Å3_per_atom": 17.0, "density_g_per_cm3": 10.02, "formation_energy_eV_per_atom": -0.698, "band_gap_eV": 0.0, "magnetic_order": "none"}, "structure": {"cell": {"a": 5.759, "c": 9.47}, "sites": [["Zr", "2a", 0, 0, 0], ["Zr", "2c", "1/3", "2/3", 0.25], ["Pd", "6g", 0.5, 0, 0], ["Pd", "6h", 0.8314, 0.6628, 0.25]], "relaxed_in": "LAK", "starting_structure": "a measured one from the Crystallography Open Database", "before_relaxation": {"space_group": "P6_3/mmc", "cell": {"a": 5.612, "c": 9.235}, "sites": [["Zr", "2a", 0, 0, 0], ["Zr", "2c", "1/3", "2/3", 0.25], ["Pd", "6g", 0.5, 0, 0], ["Pd", "6h", 0.833, 0.666, 0.25]]}}, "measured": ["Measured at an unlisted temperature: a = 5.612 Å and c = 9.235 Å (Transactions of the Metallurgical Society of AIME 215, 976, 1959; COD 1523504). The relaxed volume is 8.0% larger. In the measured cell, the relaxed fractional coordinates put every atom within 0.02 Å of its measured place."], "notes_on_the_results": {"notes": ["Relaxed ZrPd₃: space group P6_3/mmc, 16 atoms in the primitive cell, 17.00 Å³ per atom, 10.02 g/cm³", "Neighbours: Zr1 has 12 Pd (6 at 2.88 and 6 at 2.90 Å) [cuboctahedron]. Zr2 has 12 Pd (6 at 2.88 and 6 at 2.89 Å) [anticuboctahedron]. Pd1 has 8 Pd (4 at 2.88 and 4 at 2.89 Å) and 4 Zr (2 at 2.88 and 2 at 2.89 Å) [cuboctahedron]. Pd2 has 8 Pd (2 at 2.85, 4 at 2.89 and 2 at 2.91 Å) and 4 Zr (2 at 2.88 and 2 at 2.90 Å) [anticuboctahedron].", "Formation energy: −0.698 eV per atom, from hcp Zr (space group P6_3/mmc) and fcc Pd (space group Fm-3m, ferromagnetic in LAK, unlike the real metal).", "Magnetism: no moments. No lower state came from starting with parallel spins.", "Band gap (LAK): none, so it is a metal. Its electrons could fill whole bands, but these overlap the next by at least 1.16 eV. The density of states at the Fermi level, averaged over about 0.1 eV, is 0.21 per eV per atom."]}, "run_times": {"this_calculation": ["VASP, LAK single point, 3 runs (16 atoms, light settings): from 8.0 min (144 k-points) to 19 min (144 k-points, spin-polarised) on 4 vCPUs (AMD EPYC), summing to 35 min.", "VASP, LAK single point (16 atoms, 245 k-points): 5.5 min on 16 vCPUs (AMD EPYC).", "The learned potential PET-OMat, finite-difference Hessian to precondition DFT's relaxation, 2 runs (16 atoms): 8 to 10 s each on 4 vCPUs (AMD EPYC).", "VASP, LAK relaxation, 2 runs (16 atoms): 13 min (245 k-points, 3 steps) and 15 min (108 k-points, 4 steps) on 16 vCPUs.", "VASP, LAK single point with band energies (16 atoms, 245 k-points, bands at 60 k-points): 11 min on 16 vCPUs (AMD EPYC).", "Together these used 14 vCPU-hours."]}}